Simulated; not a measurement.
{"formula": "W2MnB2", "space_group": "P4/mbm", "property": "electric field gradients and quadrupole couplings", "method": {"name": "r²SCAN", "program": "dft", "known_error": "In our tests on 74 crystals, none a known magnet or with a U, 83 quadrupole couplings lay typically 10% from the measured ones, but small ones can be far off, and in four salts with nearly degenerate d orbitals Fe's Mössbauer splittings were mostly 1.6 to 3 times too large."}, "notes": ["The gradients are for atoms at rest. Vzz is the tensor's principal value of largest size. A coupling is the size of eQVzz/h, for the isotope's tabulated quadrupole moment Q (Stone, IAEA, INDC(NDS)-0833, 2021).", "Spin–orbit coupling is left out, which can move the gradients at and beside W. In our tests it moved some heavy elements' by next to nothing, and Bi's in Bi₂Se₃ by over half.", "We haven't compared a gradient at W with measurement, so the known error doesn't cover it.", "The gradients are those of the magnetic state, whose order, uneven filling of the orbitals or slight distortion can give a site a gradient or an asymmetry that the structure's symmetry forbids. Where it makes a site's atoms differ, the largest is given. An NQR line leaves out the hyperfine field of that order, which would split it.", "The remaining notes are on the crystal's structure and ground state.", "r²SCAN can give a metal moments that are too large, or that the real one lacks, and can choose the wrong order."], "caution": "Some of these results are doubtful; see the notes after them.", "values": {"sites": {"W": {"Vzz_1e21_V_per_m2": -3.62, "asymmetry": 0.94}, "Mn": {"Vzz_1e21_V_per_m2": -2.47, "asymmetry": 0.0, "isotope": "55Mn", "quadrupole_coupling_size_MHz": 19.7, "highest_NQR_line_MHz": 5.91}, "B": {"Vzz_1e21_V_per_m2": -0.27, "asymmetry": 0.36, "Vzz_axis": "along c", "isotope": "11B", "quadrupole_coupling_size_MHz": 0.265, "highest_NQR_line_MHz": 0.135}}}, "structure": {"cell": {"a": 5.789, "c": 3.165}, "sites": [["W", "4g", 0.1776, 0.6776, 0], ["Mn", "2b", 0, 0, 0.5], ["B", "4h", 0.3869, 0.8869, 0.5]], "relaxed_in": "r²SCAN", "starting_structure": "a measured one from the Crystallography Open Database"}, "ground_state": {"method": "r²SCAN", "program": "dft", "energy_above_hull_meV_per_atom": 0, "magnetic_order": "antiferromagnetic"}, "notes_on_the_results": {"notes": ["By Löwdin's projections, B's p orbital along the axis of Vzz holds 0.95 electrons, and the two across it 0.91 each on average. These counts move charge from anions to cations, so they compare only between sites with like neighbours, and to about 0.03 electron. So small an imbalance says little about the gradient.", "At W and Mn, a coarser mesh of k-points may change the gradient by up to a quarter, or by 0.04 × 10²¹ V/m² where it is small.", "Where the asymmetry is near 1, Vzz's sign and axis say little.", "The remaining notes are on the crystal's structure and ground state.", "Learned potentials relaxed some other structures of this formula and put them higher, and DFT didn't calculate them, so one may still be lower."]}, "run_times": {"this_property": ["r²SCAN single point with electric field gradients, 2 runs (10 atoms, spin-polarised): 50 s (1,782 k-points) and 98 s (3,744 k-points) on 16 vCPUs.", "r²SCAN single point (10 atoms, 800 k-points, spin-polarised): 18 s on 16 vCPUs (AMD EPYC).", "Together these used 44 vCPU-minutes."]}}